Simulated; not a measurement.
{"formula": "BaPt3", "space_group": "R-3m", "property": "plasma frequency and Fermi velocity", "method": {"name": "r²SCAN", "program": "The DFT code and BoltzTraP2 26.3.1", "known_error": "In our tests on 28 metals, its plasma frequencies missed the measured ones by 13% in the median and were mostly too high, most of all in the magnets Fe and FeSn, at 1.7 and 2.6 times the measured."}, "notes": ["BoltzTraP2 interpolated the bands from 1465 irreducible k-points. The sums over the Fermi surface are at 300 K, without spin–orbit coupling. The plasma frequency is Drude's, unscreened. All electrons are taken to have one mean free path λ, which isn't calculated. Correlations that make electrons heavier are left out."], "values": {"plasma_frequency_eV": 5.53, "rms_fermi_velocity_1e5_m_per_s": 7.88, "resistivity_times_mean_free_path_1e-16_ohm_m2": 13.1, "lowest_plasma_frequency_eV": 1.53, "highest_plasma_frequency_eV": 6.68, "resistivity_times_mean_free_path_along_best_axis_1e-16_ohm_m2": 8.98, "resistivity_times_mean_free_path_along_worst_axis_1e-16_ohm_m2": 160}, "structure": {"cell": {"a": 4.576, "c": 16.3}, "sites": [["Ba", "3a", 0, 0, 0], ["Pt", "3b", 0, 0, 0.5], ["Pt", "6c", 0, 0, 0.182]], "relaxed_in": "r²SCAN", "starting_structure": "a calculated one from the Alexandria database"}, "ground_state": {"method": "r²SCAN", "program": "dft", "energy_above_hull_meV_per_atom": 0, "magnetic_order": "none"}, "notes_on_the_results": {"notes": ["The plasma frequency is 6.68 eV in the ab plane and 1.53 along c, with a root mean square of 5.53. On their own k-mesh, these sums have 0.46 states per eV and atom at the Fermi level.", "The resistivity times λ is 8.98 × 10⁻¹⁶ Ω m² in the ab plane and 160 along c, with a harmonic mean of 13.1."]}, "run_times": {"this_property": ["r²SCAN single point with band energies, 5 runs (4 atoms, 675 k-points): from 13 s (bands at 80 k-points) to 23 s (bands at 320 k-points) on 4 vCPUs (AMD EPYC), summing to 98 s.", "r²SCAN single point with band energies, 2 runs (4 atoms, 675 k-points): 12 s (bands at 550 k-points) and 22 s (bands at 1,465 k-points) on 16 vCPUs (AMD EPYC).", "BoltzTraP2, band interpolation and Boltzmann transport, 4 runs (4 atoms, 3 bands): from 8 s (550 irreducible k-points) to 19 s (1,465 irreducible k-points) on 4 vCPUs (AMD EPYC), summing to 47 s.", "Together these used 19 vCPU-minutes."]}}